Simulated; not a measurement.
{"formula": "Ba2SrMoO6", "space_group": "C2/m", "property": "effective masses", "method": {"name": "r²SCAN without spin–orbit coupling or phonons, as the bare bands' conductivity masses, averaged over each edge's carriers at 300 K", "program": "The DFT code and BoltzTraP2 26.3.1", "known_error": "We have no test on bands as narrow as its holes', whose masses depend strongly on the functional, and whose real carriers often hop as small polarons, while in our tests the electrons' masses of 12 semiconductors were 8% off HSE06's."}, "notes": ["A carrier's mass is the harmonic mean over directions.", "The distance to the next band is the least at one k-point, among the states within 0.1 eV of the edge.", "Coordinates of k are in the reciprocal axes of the conventional cell.", "The remaining notes are on the crystal's structure and ground state.", "The gap in r²SCAN is typically 20 to 30% too narrow, by our tests."], "values": {"electron_mass_mₑ": 1.0, "electron_masses_by_direction_mₑ": {"along b": 0.79, "at 12° from c": 0.9, "at 12° from the normal to the bc plane": 1.7}, "electron_density_of_states_mass_mₑ": 1.3, "effective_density_of_conduction_states_at_300_K_per_cm3": 3.6e+19, "conduction_bottom_at": "zone-boundary point k = (1, 0, 0)", "distance_to_the_next_conduction_band_eV": 0.68, "hole_mass_mₑ": 3.2, "hole_masses_by_direction_mₑ": {"at 17° from a": 1.9, "at 17° from the normal to the ab plane": 4.4, "along b": 6.0}, "hole_density_of_states_mass_mₑ": 3.8, "effective_density_of_valence_states_at_300_K_per_cm3": 1.8e+20, "valence_top_at": "zone-boundary point k = (0, 0, 0.5)", "distance_to_the_next_valence_band_eV": 0.14}, "structure": {"cell": {"a": 10.422, "b": 6.023, "c": 6.133, "beta": 124.99}, "sites": [["Ba", "4i", 0.2476, 0, 0.7404], ["Sr", "2a", 0, 0, 0], ["Mo", "2d", 0, 0.5, 0.5], ["O", "4i", 0.2818, 0, 0.209], ["O", "8j", 0.0407, 0.2747, 0.3238]], "relaxed_in": "r²SCAN", "starting_structure": "a calculated one from the Alexandria database"}, "ground_state": {"method": "r²SCAN", "program": "dft", "energy_above_hull_meV_per_atom": 0, "magnetic_order": "none"}, "run_times": {"this_property": ["r²SCAN single point with band energies (10 atoms, 4×4×4 k-mesh, bands at 100 k-points): 22 s on 4 vCPUs (AMD EPYC).", "r²SCAN single point with band energies, 4 runs (10 atoms, 4×4×4 k-mesh): from 7 s (bands at 261 k-points) to 13 s (bands at 295 k-points) on 16 vCPUs (AMD EPYC), summing to 41 s.", "BoltzTraP2, band interpolation and Boltzmann transport (10 atoms, 9 bands, 616 irreducible k-points): 14 s on 4 vCPUs (Intel Xeon).", "Together these used 13 vCPU-minutes."]}}